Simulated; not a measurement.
{"series": "A free film of a compound in the phase monoclinic (P2₁/c) with (111) faces, 5 layers of cations thick, at its crystal's own lattice, with 3 × (HCl taken up) on each face of the cell", "what_changes": "the compound", "about": "These values are gathered from the members' own records, and the series may have further members that aren't given here. A pair of members is compared in the methods that have both. The methods disagree on it if two put it in opposite orders, each by more than any stated margin, and it's otherwise too close to tell if one is within that margin. Signs are counted likewise. A percentage is null where the mean size is within the margin. Agreement between methods doesn't show that they're right.", "quantities": [{"quantity": "the mean surface energy of its two faces, against free HCl at 0 K, in J/m²", "methods_and_checks": ["Single points, in VASP unless another code is named, on r²SCAN+rVV10 structures that the learned potential PET-MAD searched, at 0 K with static nuclei. One-shot HSE06 is HSE06's energy and levels on r²SCAN+rVV10's orbitals, without self-consistency. It hasn't been checked against measurements. A search with twice the effort, from another seed, found a lower form, by over 0.02 J/m², in 3 of 34 films with an ending or moved ions that keep their phase. The largest gain was 0.09 J/m², or 8% of their mean surface energy. The records give the forms so found, but a film with no such start may have missed as much."], "members": [{"member": "HfO2", "r²SCAN+rVV10": 0.107, "r²SCAN": 0.065, "PBEsol": 0.019, "LDA": -0.149, "one-shot HSE06": 0.08}, {"member": "ZrO2", "r²SCAN+rVV10": 0.022, "r²SCAN": -0.014, "PBEsol": -0.039, "LDA": -0.199, "one-shot HSE06": 0.014}, {"member": "Hf0.5Zr0.5O2", "r²SCAN+rVV10": 0.064, "r²SCAN": 0.025, "PBEsol": -0.011, "LDA": -0.175, "one-shot HSE06": 0.046}], "agreement": {"margin": 0.02, "all methods": {"on_each_member's_sign": {"agree": 0, "disagree": 3}, "on_each_pair's_order": {"agree": 3, "disagree": 0}}, "r²SCAN against r²SCAN+rVV10": {"on_each_member's_sign": {"agree": 2, "disagree": 0, "too_close_to_tell": 1}, "on_each_pair's_order": {"agree": 3, "disagree": 0}, "mean_difference": -0.039, "mean_absolute_difference_as_percent_of_the_mean_size": 60.6, "mean_absolute_difference_in_changes_between_members_as_percent_of_their_mean_size": 7.1}, "PBEsol against r²SCAN+rVV10": {"on_each_member's_sign": {"agree": 0, "disagree": 1, "too_close_to_tell": 2}, "on_each_pair's_order": {"agree": 3, "disagree": 0}, "mean_difference": -0.0747, "mean_absolute_difference_as_percent_of_the_mean_size": 116.1, "mean_absolute_difference_in_changes_between_members_as_percent_of_their_mean_size": 31.8}, "LDA against r²SCAN+rVV10": {"on_each_member's_sign": {"agree": 0, "disagree": 3}, "on_each_pair's_order": {"agree": 3, "disagree": 0}, "mean_difference": -0.239, "mean_absolute_difference_as_percent_of_the_mean_size": 371.0, "mean_absolute_difference_in_changes_between_members_as_percent_of_their_mean_size": 41.2}, "one-shot HSE06 against r²SCAN+rVV10": {"on_each_member's_sign": {"agree": 2, "disagree": 0, "too_close_to_tell": 1}, "on_each_pair's_order": {"agree": 3, "disagree": 0}, "mean_difference": -0.0177, "mean_absolute_difference_as_percent_of_the_mean_size": 27.5, "mean_absolute_difference_in_changes_between_members_as_percent_of_their_mean_size": 22.4}}}, {"quantity": "the film's energy over the compound's usual crystal, against free HCl at 0 K, in meV per cation", "methods_and_checks": ["Single points, in VASP unless another code is named, on r²SCAN+rVV10 structures that the learned potential PET-MAD searched, at 0 K with static nuclei. One-shot HSE06 is HSE06's energy and levels on r²SCAN+rVV10's orbitals, without self-consistency. It hasn't been checked against measurements. A search with twice the effort, from another seed, found a lower form, by over 0.02 J/m², in 3 of 34 films with an ending or moved ions that keep their phase. The largest gain was 0.09 J/m², or 8% of their mean surface energy. The records give the forms so found, but a film with no such start may have missed as much."], "members": [{"member": "HfO2", "r²SCAN+rVV10": 32.3, "r²SCAN": 19.6, "PBEsol": 5.8, "LDA": -45.2, "one-shot HSE06": 24.4}, {"member": "ZrO2", "r²SCAN+rVV10": 6.8, "r²SCAN": -4.2, "PBEsol": -11.9, "LDA": -61.4, "one-shot HSE06": 4.2}, {"member": "Hf0.5Zr0.5O2", "r²SCAN+rVV10": 19.5, "r²SCAN": 7.5, "PBEsol": -3.3, "LDA": -53.6, "one-shot HSE06": 14.0}], "agreement": {"margin": 3.0, "all methods": {"on_each_member's_sign": {"agree": 0, "disagree": 3}, "on_each_pair's_order": {"agree": 3, "disagree": 0}}, "r²SCAN against r²SCAN+rVV10": {"on_each_member's_sign": {"agree": 2, "disagree": 1}, "on_each_pair's_order": {"agree": 3, "disagree": 0}, "mean_difference": -11.9, "mean_absolute_difference_as_percent_of_the_mean_size": 60.9, "mean_absolute_difference_in_changes_between_members_as_percent_of_their_mean_size": 6.7}, "PBEsol against r²SCAN+rVV10": {"on_each_member's_sign": {"agree": 1, "disagree": 2}, "on_each_pair's_order": {"agree": 3, "disagree": 0}, "mean_difference": -22.7, "mean_absolute_difference_as_percent_of_the_mean_size": 116.0, "mean_absolute_difference_in_changes_between_members_as_percent_of_their_mean_size": 30.6}, "LDA against r²SCAN+rVV10": {"on_each_member's_sign": {"agree": 0, "disagree": 3}, "on_each_pair's_order": {"agree": 3, "disagree": 0}, "mean_difference": -72.9, "mean_absolute_difference_as_percent_of_the_mean_size": 373.4, "mean_absolute_difference_in_changes_between_members_as_percent_of_their_mean_size": 36.5}, "one-shot HSE06 against r²SCAN+rVV10": {"on_each_member's_sign": {"agree": 3, "disagree": 0}, "on_each_pair's_order": {"agree": 3, "disagree": 0}, "mean_difference": -5.33, "mean_absolute_difference_as_percent_of_the_mean_size": 27.3, "mean_absolute_difference_in_changes_between_members_as_percent_of_their_mean_size": 20.8}}}, {"quantity": "the film's gap, in eV", "methods_and_checks": ["Single points, in VASP unless another code is named, on r²SCAN+rVV10 structures that the learned potential PET-MAD searched, at 0 K with static nuclei. One-shot HSE06 is HSE06's energy and levels on r²SCAN+rVV10's orbitals, without self-consistency. The crystals' ionisation energies in HSE06, one-shot or self-consistent, against 9 from photoemission on oxides and GaN: 7% off on average (our mark is 10%), and 3 are too large in size; the changes between them are 71% off (mark 50%), and 24 of 27 go the right way. This missed our marks. A search with twice the effort, from another seed, found a lower form, by over 0.02 J/m², in 3 of 34 films with an ending or moved ions that keep their phase. The largest gain was 0.09 J/m², or 8% of their mean surface energy. The records give the forms so found, but a film with no such start may have missed as much. With hydrogen on the faces, the levels depend on which of several nearly tied arrangements is lowest. In 33 of our first 94 watered films with several forms, those within 0.1 eV of each other differed by over 0.5 eV in the vacuum's step, and by up to 1.9 eV, or 30% of an ionisation energy. One-shot gaps are wider than self-consistent ones by 10% in TiO2, 32% in CeO2, and within 5% of them in our other compounds that had both."], "members": [{"member": "HfO2", "r²SCAN+rVV10": 3.69, "one-shot HSE06": 4.81}, {"member": "ZrO2", "r²SCAN+rVV10": 3.36, "one-shot HSE06": 4.46}, {"member": "Hf0.5Zr0.5O2", "r²SCAN+rVV10": 3.41, "one-shot HSE06": 4.52}], "agreement": {"margin": 0.05, "one-shot HSE06 against r²SCAN+rVV10": {"on_each_member's_sign": {"agree": 3, "disagree": 0}, "on_each_pair's_order": {"agree": 2, "disagree": 0, "too_close_to_tell": 1}, "mean_difference": 1.11, "mean_absolute_difference_as_percent_of_the_mean_size": 31.8, "mean_absolute_difference_in_changes_between_members_as_percent_of_their_mean_size": 6.1}}}, {"quantity": "the crystal's ionisation energy through the film's faces, as their mean, in eV", "methods_and_checks": ["Single points, in VASP unless another code is named, on r²SCAN+rVV10 structures that the learned potential PET-MAD searched, at 0 K with static nuclei. One-shot HSE06 is HSE06's energy and levels on r²SCAN+rVV10's orbitals, without self-consistency. The crystals' ionisation energies in HSE06, one-shot or self-consistent, against 9 from photoemission on oxides and GaN: 7% off on average (our mark is 10%), and 3 are too large in size; the changes between them are 71% off (mark 50%), and 24 of 27 go the right way. This missed our marks. A search with twice the effort, from another seed, found a lower form, by over 0.02 J/m², in 3 of 34 films with an ending or moved ions that keep their phase. The largest gain was 0.09 J/m², or 8% of their mean surface energy. The records give the forms so found, but a film with no such start may have missed as much. With hydrogen on the faces, the levels depend on which of several nearly tied arrangements is lowest. In 33 of our first 94 watered films with several forms, those within 0.1 eV of each other differed by over 0.5 eV in the vacuum's step, and by up to 1.9 eV, or 30% of an ionisation energy. One-shot gaps are wider than self-consistent ones by 10% in TiO2, 32% in CeO2, and within 5% of them in our other compounds that had both."], "members": [{"member": "HfO2", "r²SCAN+rVV10": 9.06, "one-shot HSE06": 9.79}, {"member": "ZrO2", "r²SCAN+rVV10": 9.06, "one-shot HSE06": 9.79}, {"member": "Hf0.5Zr0.5O2", "r²SCAN+rVV10": 9.05, "one-shot HSE06": 9.78}], "agreement": {"margin": 0.05, "one-shot HSE06 against r²SCAN+rVV10": {"on_each_member's_sign": {"agree": 3, "disagree": 0}, "on_each_pair's_order": {"agree": 0, "disagree": 0, "too_close_to_tell": 3}, "mean_difference": 0.73, "mean_absolute_difference_as_percent_of_the_mean_size": 8.1, "mean_absolute_difference_in_changes_between_members_as_percent_of_their_mean_size": null}}}, {"quantity": "the energy of the change from the bare film, against free HCl at 0 K, in eV for each (HCl taken up)", "methods_and_checks": ["Single points, in VASP unless another code is named, on r²SCAN+rVV10 structures that the learned potential PET-MAD searched, at 0 K with static nuclei. One-shot HSE06 is HSE06's energy and levels on r²SCAN+rVV10's orbitals, without self-consistency. It hasn't been checked against measurements. A search with twice the effort, from another seed, found a lower form, by over 0.02 J/m², in 3 of 34 films with an ending or moved ions that keep their phase. The largest gain was 0.09 J/m², or 8% of their mean surface energy. The records give the forms so found, but a film with no such start may have missed as much."], "members": [{"member": "HfO2", "r²SCAN+rVV10": -1.641, "r²SCAN": -1.438, "PBEsol": -1.397, "LDA": -1.813, "one-shot HSE06": -1.285}, {"member": "ZrO2", "r²SCAN+rVV10": -1.585, "r²SCAN": -1.392, "PBEsol": -1.359, "LDA": -1.766, "one-shot HSE06": -1.263}, {"member": "Hf0.5Zr0.5O2", "r²SCAN+rVV10": -1.61, "r²SCAN": -1.412, "PBEsol": -1.376, "LDA": -1.787, "one-shot HSE06": -1.272}], "agreement": {"margin": 0.03, "all methods": {"on_each_member's_sign": {"agree": 3, "disagree": 0}, "on_each_pair's_order": {"agree": 0, "disagree": 0, "too_close_to_tell": 3}}, "r²SCAN against r²SCAN+rVV10": {"on_each_member's_sign": {"agree": 3, "disagree": 0}, "on_each_pair's_order": {"agree": 1, "disagree": 0, "too_close_to_tell": 2}, "mean_difference": 0.198, "mean_absolute_difference_as_percent_of_the_mean_size": 12.3, "mean_absolute_difference_in_changes_between_members_as_percent_of_their_mean_size": 17.9}, "PBEsol against r²SCAN+rVV10": {"on_each_member's_sign": {"agree": 3, "disagree": 0}, "on_each_pair's_order": {"agree": 1, "disagree": 0, "too_close_to_tell": 2}, "mean_difference": 0.235, "mean_absolute_difference_as_percent_of_the_mean_size": 14.6, "mean_absolute_difference_in_changes_between_members_as_percent_of_their_mean_size": 32.1}, "LDA against r²SCAN+rVV10": {"on_each_member's_sign": {"agree": 3, "disagree": 0}, "on_each_pair's_order": {"agree": 1, "disagree": 0, "too_close_to_tell": 2}, "mean_difference": -0.177, "mean_absolute_difference_as_percent_of_the_mean_size": 11.0, "mean_absolute_difference_in_changes_between_members_as_percent_of_their_mean_size": 16.1}, "one-shot HSE06 against r²SCAN+rVV10": {"on_each_member's_sign": {"agree": 3, "disagree": 0}, "on_each_pair's_order": {"agree": 0, "disagree": 0, "too_close_to_tell": 3}, "mean_difference": 0.339, "mean_absolute_difference_as_percent_of_the_mean_size": 21.0, "mean_absolute_difference_in_changes_between_members_as_percent_of_their_mean_size": 60.7}}}, {"quantity": "the mean surface stress, in N/m", "methods_and_checks": ["Single points, in VASP unless another code is named, on r²SCAN+rVV10 structures that the learned potential PET-MAD searched, at 0 K with static nuclei. One-shot HSE06 is HSE06's energy and levels on r²SCAN+rVV10's orbitals, without self-consistency. It hasn't been checked against measurements. A search with twice the effort, from another seed, found a lower form, by over 0.02 J/m², in 3 of 34 films with an ending or moved ions that keep their phase. The largest gain was 0.09 J/m², or 8% of their mean surface energy. The records give the forms so found, but a film with no such start may have missed as much."], "members": [{"member": "HfO2", "r²SCAN+rVV10": -1.53}, {"member": "ZrO2", "r²SCAN+rVV10": -1.49}, {"member": "Hf0.5Zr0.5O2", "r²SCAN+rVV10": -1.56}]}]}